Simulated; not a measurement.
{"formula": "CmSiO4", "space_group": "I4_1/amd", "property": "optical response and colour of a metal", "method": {"name": "r²SCAN", "program": "dft", "known_error": "In our tests on 21 metals, its reflectance near 633 nm missed the measured one by 4 percentage points in the median, but by 19 to 28 in copper, TiN and AuAl₂, and in an earlier test by 38 in VN."}, "notes": ["The spectrum is that of independent particles, without local fields or spin–orbit coupling. The free electrons' damping isn't calculated, but taken as 0.1 eV. The transitions between bands are smeared by 0.1 eV, and their lifetimes, which would smooth peaks and dips, are left out.", "A reflectance is a flat surface's at normal incidence, and the colour is that of its mirror reflection in daylight. They and ε are means over polarisations. The film is free-standing and has that mean ε, and the sunlight is AM1.5G. The sphere is far smaller than the wavelength, and a value for a range is a mean over photon energy. The dip is the lowest clear local minimum from 390 to 750 nm, and its place is only rough.", "These are the figures of the magnetic order that is given, and can change much with that order. The plasma energy and colour can be far off if the moments are false. Correlation, which makes the electrons of a narrow f band heavier, is left out, so the real plasma energies are probably lower. r²SCAN misplaces the f levels of Cm, so the transitions from or to them are unreliable.", "The lowest plasmon is taken as the first energy at which ε₁ rises through zero with an ε₂ under 2, or under 5 if that zero is sharp.", "The remaining notes are on the crystal's structure and ground state.", "Nearly all the compounds of Cm from which the hull is built are copies of like elements' compounds, so a missing competing phase is likelier than usual.", "A partly filled 5f shell has several states in r²SCAN, and a calculation can end in one that is up to 0.1 eV per atom above the lowest, with another gap and another ranking of the magnetic orders.", "The ground state's moments on curium are the spins alone, without the orbital moments that spin–orbit coupling brings. The real moments on curium, and their order, may be quite different, or they may vanish.", "r²SCAN can choose the wrong magnetic order in a metal."], "caution": "The crystal's structure or ground state is in some doubt; see the notes after the results.", "values": {"unscreened_plasma_energy_of_free_electrons_eV": 0.94, "polarisation_of_plasmon_and_onset": "none, as they are those of the mean ε", "lowest_plasmon_eV": null, "interband_onset_eV": null, "reflectance_percent": {"450 nm": 4, "550 nm": 9, "633 nm": 17, "650 nm": 20}, "permittivity_at_633_nm": {"ε1": 0.93, "ε2": 1.9}, "dip_in_reflectance": {"wavelength_nm": 410, "reflectance_percent": 3}, "interband_ε2": {"0.5 eV": 15, "0.75 eV": 10, "1 eV": 7.8, "1.25 eV": 3.2, "1.5 eV": 3.2, "2 eV": 1.9, "3 eV": 0.33, "5 eV": 1.1}, "colour_CIELAB": {"L*": 38, "a*": 10, "b*": 17, "C*": 20}, "sunlight_absorbed_by_an_opaque_piece_percent": 76, "daylight_through_a_10_nm_film_percent": 84, "width_of_hyperbolic_range_eV": 0.0, "absorption_of_a_small_sphere_in_water_um2_per_um3": {"400 to 700 nm": 12, "700 to 1350 nm": 20}, "mean_interband_ε2_from_800_to_2500_nm": 6.9}, "structure": {"origin_choice": 2, "cell": {"a": 6.997, "c": 6.27}, "sites": [["Cm", "4a", 0, 0.75, 0.125], ["Si", "4b", 0, 0.25, 0.375], ["O", "16h", 0, 0.0718, 0.2081]], "relaxed_in": "r²SCAN", "starting_structure": "a guess, made by putting other elements into another crystal's structure, with its cell estimated from like compounds, by learned potentials and a fit to DFT's volumes"}, "ground_state": {"method": "r²SCAN", "program": "dft", "energy_above_hull_meV_per_atom": 101, "magnetic_order": "ferromagnetic"}, "notes_on_the_results": {"notes": ["The free electrons' plasma energy is 0.94 eV (1.0 across c and 0.9 along c). The mean ε₁ first rises through zero at 0.70 eV, but with an ε₂ of 9.5 that is too damped to count as a plasmon. The mean ε has no plasmon up to 24 eV. By axis, the lowest plasmons are: 1.95 eV (a zero at 0.66 eV is too damped) across c and 1.36 eV along c.", "Up to 8 eV, the mean ε₂ of the transitions between bands has local peaks of 0.58 at 3.4 eV and 1.3 at 5.2 eV. It is already over 1 at 0.3 eV, the lowest energy that is looked at, so no onset is given. But it falls under 1 higher up. Counting only energies below 5 eV, it stays there longest from 2.63 eV, and that stretch ends at 4.48 eV.", "At 633 nm, depending on the polarisation, it reflects 18% across c and 14% along c, a contrast of 4 points.", "Between 0.5 and 5 eV, a small sphere of it in water absorbs with its most prominent peak at 1.20 eV, where its cross-section for each volume is 33 μm² per μm³ and ε is −2.8 + 2.3i for the polarisation that absorbs most. The sphere's plasmon needs ε₁ near −3.5 and a small ε₂.", "From 1.45 eV to 1.95 eV, ε₁ is negative for one polarisation and positive for another, and that is the widest of several such stretches. But to count as hyperbolic it has to be larger in size than ε₂ in both, and no such range is 0.05 eV wide. Within that stretch it comes nearest at 1.84 eV, where ε is −0.58 + 2.2i across c and 2.8 + 2.7i along c.", "The remaining notes are on the crystal's structure and ground state.", "r²SCAN puts the filled 5f levels of curium too high and the empty ones too low, which can close a gap, and then makes its magnetic order unreliable. Such salts are usually insulators, so the real crystal may well have a gap.", "Spin–orbit coupling takes the ground state's density of states at the Fermi level from 0.40 to 0.61 per eV per atom. So large a change may come from a sharp peak, and is then unreliable."]}, "run_times": {"this_property": ["r²SCAN single point with independent-particle optics (12 atoms, 576 k-points, 73 empty bands, k·p interpolation between the k-points, spin-polarised): 9.2 min on 16 vCPUs (Intel Xeon)."]}}